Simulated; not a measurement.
{"formula": "CdZnSi2As4", "space_group": "I-4", "property": "piezoelectric response", "method": {"name": "r²SCAN, from the Berry phases and stresses of strained cells, the Born charges and the vibrations at Γ, at 0 K", "program": "dft", "known_error": "In our tests of r²SCAN on three crystals like wurtzite, d₃₃ was 2 to 20% from the measured one, and a soft crystal's coefficients, or those whose electrons' and atoms' parts largely cancel, can be much further off."}, "notes": ["The coefficients are the independent ones of one domain, in Voigt's notation, with x along a and y in the plane of a and b. e is for a held strain, and d for a free crystal.", "The remaining notes are on the crystal's structure and ground state.", "The gap in r²SCAN is typically 20 to 30% too narrow, by our tests."], "caution": "Some of these results are doubtful; see the notes after them.", "structure": {"cell": {"a": 5.753, "c": 10.969}, "sites": [["Cd", "2a", 0, 0, 0], ["Zn", "2c", 0, 0.5, 0.25], ["Si", "2b", 0, 0, 0.5], ["Si", "2d", 0, 0.5, 0.75], ["As", "8g", 0.2232, 0.2391, 0.63]], "relaxed_in": "r²SCAN", "starting_structure": "a calculated one from the Open Quantum Materials Database"}, "values": {"largest_longitudinal_e_C_per_m2": 0.04, "largest_longitudinal_d_pC_per_N": 0.4, "largest_shear_d_pC_per_N": 2.9, "size_of_hydrostatic_d_pC_per_N": 0.0, "largest_longitudinal_g_mV_m_per_N": 3.1, "largest_thickness_coupling_k2_percent": 0.0, "largest_shear_thickness_coupling_k2_percent": 0.1, "largest_clamped_film_e31f_C_per_m2": 0.15, "largest_harvesting_figure_GPa": 0.2, "e_C_per_m2": {"e14": 0.03, "e15": 0.01, "e31": 0.0, "e36": -0.15}, "d_pC_per_N": {"d14": 0.5, "d15": 0.1, "d31": 0.0, "d36": -2.9}, "elastic_constants_GPa": {"C11": 112, "C12": 50.6, "C13": 55.7, "C33": 104, "C44": 54.2, "C66": 50.8, "C16": 0.1}}, "ground_state": {"method": "r²SCAN", "program": "dft", "energy_above_hull_meV_per_atom": 12, "magnetic_order": "none"}, "notes_on_the_results": {"notes": ["The longitudinal e is largest in size along (x, y, z) = (0.53, 0.62, 0.58), at −0.04 C/m². Of that, −0.75 comes from the electrons with the atoms held, and +0.71 from the atoms' shifts.", "A plate's most nearly longitudinal thickness vibration has a coupling k² of under 0.1%, however the plate is cut. A shear thickness vibration's k² is up to 0.1%, with the normal along (x, y, z) = (0.49, 0.49, 0.72).", "In a film that its substrate holds in the plane, the transverse coefficient e₃₁,f, which is the charge on its faces for a stretch in the plane, is up to 0.15 C/m² in size, with the film's normal along c. The harvesting figure e₃₁,f²/ε is up to 0.2 GPa, with the normal along c, where the film's relative permittivity is 13.2.", "In size, the largest longitudinal d is 0.4 pC/N, along (x, y, z) = (0.54, 0.61, 0.58). The largest voltage coefficient g of a plate with electrodes on its faces, which is d over the free crystal's permittivity, both along its normal, is 3.1 mV m/N, along (x, y, z) = (0.54, 0.61, 0.58). The largest shear coefficient of any cut is 2.9 pC/N in size, with the field along c, and the shear in the plane normal to the field. The crystal isn't polar, so an equal pressure on all sides gives no polarisation.", "The electrons' and the atoms' parts largely cancel, so e and the figures that follow from it are rough."]}, "run_times": {"this_property": ["r²SCAN DFPT Γ-point phonons, permittivity and Born charges with their ground state (8 atoms, 128 k-points, 960-point k-mesh for the field's response in a reduced basis): 10 min on 16 vCPUs (Intel Xeon).", "r²SCAN single point with Berry-phase polarisation, 5 runs (8 atoms, 6×6×6 k-mesh): 29 to 80 s each on 4 vCPUs (AMD EPYC), summing to 4.5 min.", "Together these used 3.0 vCPU-hours."]}}